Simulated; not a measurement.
{"formula": "BiSe", "space_group": "P-3m1", "property": "Seebeck coefficient against doping and temperature", "of": {"carriers": "holes"}, "method": {"name": "Boltzmann equation at a constant relaxation time, on HSE06's bands with spin–orbit coupling, as our own script fitted them to its levels and r²SCAN's", "program": "The DFT code and BoltzTraP2 26.3.1", "known_error": "In our tests on five undoped semimetals at 300 K, it had the wrong sign in two, and missed the measured coefficients by 8 to 79 μV/K, while it gave another, Fe₂VAl, a false gap of about 1 eV. In later tests with the DFT code on ScAs and WSi₂, whose bands overlap by over 1 eV, it had the right signs, and missed their small coefficients by up to 7 μV/K. In our tests on 16 doped crystals with gaps under 1 eV in r²SCAN, it missed 66 measured coefficients by 20 μV/K in the median, and nine in ten by under 70. Our checks add no k-points between the lines that a note describes, so a value can occasionally be off by several times what they show, above all where many bands cross near an edge, as in a supercell."}, "notes": ["Each mass is that of one parabolic band with as many holes and the same conductivity or Seebeck coefficient. Those are of the holes alone, and count the undoped crystal's own among them.", "While one sign of carrier conducts, the coefficient depends on how the relaxation time changes with energy, and not on its length. The second set of values has scattering in proportion to the density of states, which in doped crystals missed measurements by more, nearly always falling short, and sometimes had the wrong sign. Among undoped semimetals it had the measured sign in CoSi, NbP, NbAs, TaAs and ScAs, but on r²SCAN's bands not in Fe₂VAl.", "Doping only moves the Fermi level in the static crystal's bands, which is crude at 10²¹ per cm³. Phonon drag and polarons are left out, and whether the crystal can be so doped or so heated isn't calculated."], "caution": "Some of these results are doubtful; see the notes after them.", "structure": {"cell": {"a": 4.211, "c": 23.486}, "sites": [["Bi", "2c", 0, 0, 0.1227], ["Bi", "2d", "1/3", "2/3", 0.2838], ["Bi", "2d", "1/3", "2/3", 0.5375], ["Se", "2c", 0, 0, 0.3495], ["Se", "2d", "1/3", "2/3", 0.0585], ["Se", "2d", "1/3", "2/3", 0.7958]], "relaxed_in": "r²SCAN+rVV10", "starting_structure": "a calculated one from the Materials Project"}, "values": {"net_doping_per_cm3": [1e+18, 1e+19, 1e+20, 1e+21], "seebeck_coefficient_microvolt_per_K": {"300 K": [-25, -18, 40, 6], "600 K": [-31, -28, 4, 17], "900 K": [-47, -45, -23, 28]}, "seebeck_coefficient_with_scattering_by_density_of_states_microvolt_per_K": {"300 K": [-46, -43, -18, 9], "600 K": [-59, -57, -39, 20], "900 K": [-52, -51, -41, 20]}, "seebeck_coefficient_by_axis_microvolt_per_K": {"a": {"300 K": [-27, -20, 41, 6], "600 K": [-29, -26, 6, 18], "900 K": [-38, -36, -16, 29]}, "c": {"300 K": [22, 22, 17, -25], "600 K": [-100, -95, -55, -30], "900 K": [-203, -202, -184, -45]}}, "conductivity_over_relaxation_time_1e18_per_ohm_m_s": {"300 K": [8.9, 8.8, 9.5, 27], "600 K": [14, 14, 13, 26], "900 K": [18, 18, 17, 25]}, "conductivity_over_relaxation_time_by_axis_1e18_per_ohm_m_s": {"a": {"300 K": [13, 13, 14, 40], "600 K": [20, 20, 19, 39], "900 K": [26, 26, 25, 38]}, "c": {"300 K": [1.2, 1.2, 1.3, 0.91], "600 K": [1.5, 1.5, 1.4, 0.97], "900 K": [2.9, 2.8, 2.3, 1.1]}}, "undoped_seebeck_coefficient_microvolt_per_K": {"300 K": -26, "600 K": -32, "900 K": -47}, "undoped_seebeck_coefficient_with_scattering_by_density_of_states_microvolt_per_K": {"300 K": -47, "600 K": -59, "900 K": -52}, "undoped_seebeck_coefficient_by_axis_microvolt_per_K": {"a": {"300 K": -28, "600 K": -29, "900 K": -38}, "c": {"300 K": 22, "600 K": -100, "900 K": -203}}, "undoped_conductivity_over_relaxation_time_1e18_per_ohm_m_s": {"300 K": 8.9, "600 K": 14, "900 K": 18}, "undoped_conductivity_over_relaxation_time_by_axis_1e18_per_ohm_m_s": {"a": {"300 K": 13, "600 K": 20, "900 K": 26}, "c": {"300 K": 1.2, "600 K": 1.5, "900 K": 2.9}}, "undoped_carriers_of_each_sign_per_cm3": {"300 K": 4.1e+19, "600 K": 9.4e+19, "900 K": 1.5e+20}, "fermi_level_below_the_valence_band_top_eV": {"300 K": [0.03, 0.03, 0.07, 0.29], "600 K": [0.02, 0.02, 0.05, 0.3], "900 K": [0.01, 0.01, 0.04, 0.3]}, "conductivity_mass_in_electron_masses": {"300 K": [0.3, 0.31, 0.4, 1.0], "600 K": [0.52, 0.52, 0.57, 1.1], "900 K": [0.67, 0.68, 0.71, 1.1]}, "seebeck_mass_in_electron_masses": {"300 K": [0.79, 0.8, 0.88, 0.19], "600 K": [0.88, 0.88, 0.88, 0.31], "900 K": [0.79, 0.79, 0.78, 0.41]}, "highest_power_factor_over_relaxation_time_1e10_W_per_m_K2_s": {"300 K": 4.5, "600 K": 4.3, "900 K": 2.8}, "doping_at_that_power_factor_per_cm3": {"300 K": 3e+20, "600 K": 5e+20, "900 K": 7e+20}, "seebeck_coefficient_at_that_power_factor_microvolt_per_K": {"300 K": 55, "600 K": 48, "900 K": 36}, "overlap_of_these_bands_eV": 0.04}, "ground_state": {"method": "r²SCAN+rVV10", "program": "dft", "energy_above_hull_meV_per_atom": 5, "magnetic_order": "none"}, "notes_on_the_results": {"notes": ["The bands are r²SCAN's, corrected by a fit to HSE06's own levels at 34 k-points. Near the edges the fit misses a point that is left out of it by about 4 meV, on average.", "The bands have an overlap of 0.04 eV, against an overlap of 0.03 eV in r²SCAN with spin–orbit coupling. A narrow gap or an overlap can change much with the method, and these results with it. HSE06 was made self-consistent on a thin k-mesh, which can widen a narrow gap by about 0.05 eV.", "The sums count the calculated bands' states within 1.2 eV of the band edges, with BoltzTraP2's limit on the Fermi function's argument (fd._FD_XMAX) set to 60. For the second set, our script finds the mean squared velocity at each energy in bins of 0.005 meV, on up to eight randomly shifted k-meshes.", "BoltzTraP2 interpolated the bands from 1,413 k-points that symmetry leaves distinct, and misses further points near the edges by about 1 meV. The crystal's lattice planes lie up to 23.5 Å apart, so each k-point near a band edge was put on a line of 16 across the zone, at right angles to those planes. As a check, the sums were repeated with lines of half as many, and with a Fourier series that is smoother from one line to the next, and on a coarser mesh of the interpolated bands, each time with other random shifts. That changes the given tables of Seebeck coefficients and conductivities by 2% or less, with a coefficient's size taken as at least 86 μV/K and at most 500.", "If the real crystal has a gap, even HSE06 may leave it too narrow or closed, since the structure was relaxed without one, which can move the bonds that set it.", "The undoped crystal's own electrons and holes change the coefficient by 10 μV/K or more up to 10²⁰ per cm³ at 300 K, up to 10²⁰ at 600 K and up to 10²⁰ at 900 K, and the second set's often at heavier doping and lower temperature too. Those values, of which some even have their sign reversed, hang on the overlap, and on giving electrons and holes the same relaxation time.", "The undoped values hang on the overlap, and the coefficient above all on the assumption that electrons and holes have the same relaxation time.", "The values without an axis are for grains of all orientations side by side. It can conduct under 5% as well along c as it does at best, so the coefficient there is of little use, and a few carriers of the other sign can set it.", "The highest power factor is sought among the dopings of 10¹⁷ to 10²¹ per cm³ that give the coefficient the carriers' own sign, and leave the Fermi level within 0.5 eV of the overlap. At 300, 600 and 900 K its coefficient is under 100 μV/K in size, so the carriers' own conduction of heat would leave a poor thermoelectric.", "The remaining notes are on the crystal's structure and ground state.", "Learned potentials relaxed some other structures of this formula and put them higher, and DFT didn't calculate them, so one may still be lower.", "The ground state's bands, in r²SCAN+rVV10, touch or overlap only slightly, and that functional can close a real gap."]}, "run_times": {"this_property": ["r²SCAN single point, 2 runs (12 atoms): 8 s (36 k-points) and 21 s (288 k-points) on 4 vCPUs (AMD EPYC).", "r²SCAN single point with band energies, 3 runs (12 atoms, 200 k-points): from 8 s (bands at 23 k-points) to 26 s (bands at 232 k-points) on 16 vCPUs (AMD EPYC), summing to 45 s.", "r²SCAN+SOC single point with band energies, 23 runs (12 atoms, 200 k-points): from 19 s (bands at 4 k-points) to 2.8 min (bands at 79 k-points) on 16 vCPUs, summing to 33 min.", "Gaussian-process model of a hybrid's correction to the bands, 3 runs: 2 s each on 4 vCPUs (AMD EPYC), summing to 6 s.", "HSE06+SOC single point with band energies, 4 runs (12 atoms, 16 k-points, light settings): from 1.7 min (bands at 6 k-points) to 2.1 min (bands at 9 k-points) on 32 vCPUs (AMD EPYC), summing to 7.6 min.", "BoltzTraP2, band interpolation and Boltzmann transport, 4 runs (12 atoms, 9 bands): from 27 s (713 irreducible k-points) to 71 s (1,413 irreducible k-points) on 4 vCPUs (Intel Xeon), summing to 3.9 min.", "Together these used 13 vCPU-hours."]}}